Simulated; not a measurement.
{"series": "the step H in the O vacancy → the vacancy + H on a nearby anion, in a cell of charge +1, at the O vacancy of amorphous In₃GaZn₂O₈ in a stack of amorphous HfO₂ on amorphous In₃GaZn₂O₈, by its depth at interface 2, amorphous In₃GaZn₂O₈ over amorphous HfO₂", "what_changes": "its depth, and with it the local bonds and strain, which differ from site to site", "about": "These values are gathered from the members' own records, and the series may have further members that aren't given here. A pair of members is compared in the methods that have both. The methods disagree on it if two put it in opposite orders, each by more than any stated margin, and it's otherwise too close to tell if one is within that margin. Signs are counted likewise. A percentage is null where the mean size is within the margin. Agreement between methods doesn't show that they're right.", "quantities": [{"quantity": "the barrier from the start, in eV", "methods_and_checks": ["Plane-wave PAW DFT, with waves that fade out about a cutoff of 510 eV and end at 561, the one k-point (¼, ¼, ¼) and 0.01 eV of Gaussian smearing. A learned potential proposed each route, and r²SCAN and HSE06 each relaxed its ends and its elastic band, unless a member's note says otherwise. The other hybrids are single points on HSE06's path, and the other functionals on r²SCAN's. Each member has its own lowest route, so the partner atoms can differ, as well as what the series changes. A route has a start and an end. Each is this route's own local minimum, with the reactants or the products side by side, and their lowest form can lie well under it. Against 10 measured activation energies of H₂'s reaction with dangling bonds and of the H's loss, with zero-point terms, HSE06 was 0.35 eV off on average (16% of their size). That missed our marks, but beat predicting no change between like cases. The others' mean misses were: HISS 0.36 eV (17%), r²SCAN 0.39 eV (18%). At the Si and Ge of a channel, its barriers counted from H₂ in the gas were on average 0.33 eV too low (21%), and its energies to free an H atom 0.48 eV too high (18%). Some of the measured barriers count from H₂ dissolved in the oxide, which could move that first error by 0.1 eV (6%) either way. Those are all in Si, SiGe, SiC or SiO₂, and no other material's, passivant's or step's energy was checked."], "members": [{"member": "at a depth of 0.5 Å (O238, which was bonded to two Hf, one In and one Zn)", "note": "In r²SCAN an atom over 5 Å away moves by over 0.4 Å between the ends, so the energies may include a change in the stack itself. In r²SCAN another route's end, with the products placed otherwise, lies 0.31 eV under this one's, so the barrier from there is that much higher. The two paths differ in whether In5–O195, In35–H261, In36–O222 and In5–O260 change, so some of the functionals' spread may come from that.", "HSE06": 1.41, "HISS": 1.68, "r²SCAN": 1.39}, {"member": "at a depth of 2.0 Å (O133, which was bonded to two Ga, one In and one Zn)", "note": "In HSE06 and r²SCAN an atom over 5 Å away moves by over 0.4 Å between the ends, so the energies may include a change in the stack itself. In r²SCAN the program warned that an end may lie above its minimum, which would make the barrier from it too low. The two paths differ in whether Zn43–O245 changes, so some of the functionals' spread may come from that.", "HSE06": 1.43, "HISS": 1.62, "r²SCAN": 1.36}, {"member": "at a depth of 2.8 Å (O102, which was bonded to three In and one Zn)", "note": "In r²SCAN another route's start, with the reactants placed otherwise, lies 0.10 eV under this one's, so the barrier from there is that much higher. In r²SCAN another route's end, with the products placed otherwise, lies 0.51 eV under this one's, so the barrier from there is that much higher.", "HSE06": 1.15, "HISS": 1.44, "r²SCAN": 1.07}, {"member": "at a depth of 6.3 Å (O122, which was bonded to two Ga and one In)", "note": "In HSE06 an atom over 5 Å away moves by over 0.4 Å between the ends, so the energies may include a change in the stack itself. In r²SCAN another route's end, with the products placed otherwise, lies 0.07 eV under this one's, so the barrier from there is that much higher. The two paths differ in whether Ga17–O245, In27–O207, In27–O240 and Zn49–O99 change, so some of the functionals' spread may come from that.", "HSE06": 1.41, "HISS": 1.74, "r²SCAN": 1.31}], "agreement": {"margin": 0.05, "all methods": {"on_each_member's_sign": {"agree": 4, "disagree": 0}, "on_each_pair's_order": {"agree": 3, "disagree": 1, "too_close_to_tell": 2}}, "HISS against HSE06": {"on_each_member's_sign": {"agree": 4, "disagree": 0}, "on_each_pair's_order": {"agree": 3, "disagree": 0, "too_close_to_tell": 3}, "mean_difference": 0.27, "mean_absolute_difference_as_percent_of_the_mean_size": 20.0, "mean_absolute_difference_in_changes_between_members_as_percent_of_their_mean_size": 52.4}, "r²SCAN against HSE06": {"on_each_member's_sign": {"agree": 4, "disagree": 0}, "on_each_pair's_order": {"agree": 3, "disagree": 0, "too_close_to_tell": 3}, "mean_difference": -0.0675, "mean_absolute_difference_as_percent_of_the_mean_size": 5.0, "mean_absolute_difference_in_changes_between_members_as_percent_of_their_mean_size": 29.8}}}, {"quantity": "the reverse barrier, in eV", "methods_and_checks": ["Plane-wave PAW DFT, with waves that fade out about a cutoff of 510 eV and end at 561, the one k-point (¼, ¼, ¼) and 0.01 eV of Gaussian smearing. A learned potential proposed each route, and r²SCAN and HSE06 each relaxed its ends and its elastic band, unless a member's note says otherwise. The other hybrids are single points on HSE06's path, and the other functionals on r²SCAN's. Each member has its own lowest route, so the partner atoms can differ, as well as what the series changes. A route has a start and an end. Each is this route's own local minimum, with the reactants or the products side by side, and their lowest form can lie well under it. Against 10 measured activation energies of H₂'s reaction with dangling bonds and of the H's loss, with zero-point terms, HSE06 was 0.35 eV off on average (16% of their size). That missed our marks, but beat predicting no change between like cases. The others' mean misses were: HISS 0.36 eV (17%), r²SCAN 0.39 eV (18%). At the Si and Ge of a channel, its barriers counted from H₂ in the gas were on average 0.33 eV too low (21%), and its energies to free an H atom 0.48 eV too high (18%). Some of the measured barriers count from H₂ dissolved in the oxide, which could move that first error by 0.1 eV (6%) either way. Those are all in Si, SiGe, SiC or SiO₂, and no other material's, passivant's or step's energy was checked."], "members": [{"member": "at a depth of 0.5 Å (O238, which was bonded to two Hf, one In and one Zn)", "note": "In r²SCAN an atom over 5 Å away moves by over 0.4 Å between the ends, so the energies may include a change in the stack itself. In r²SCAN another route's end, with the products placed otherwise, lies 0.31 eV under this one's, so the barrier from there is that much higher. The two paths differ in whether In5–O195, In35–H261, In36–O222 and In5–O260 change, so some of the functionals' spread may come from that.", "HSE06": 0.47, "HISS": 0.53, "r²SCAN": 0.33}, {"member": "at a depth of 2.0 Å (O133, which was bonded to two Ga, one In and one Zn)", "note": "In HSE06 and r²SCAN an atom over 5 Å away moves by over 0.4 Å between the ends, so the energies may include a change in the stack itself. In r²SCAN the program warned that an end may lie above its minimum, which would make the barrier from it too low. The two paths differ in whether Zn43–O245 changes, so some of the functionals' spread may come from that.", "HSE06": 1.15, "HISS": 1.11, "r²SCAN": 1.2}, {"member": "at a depth of 2.8 Å (O102, which was bonded to three In and one Zn)", "note": "In r²SCAN another route's start, with the reactants placed otherwise, lies 0.10 eV under this one's, so the barrier from there is that much higher. In r²SCAN another route's end, with the products placed otherwise, lies 0.51 eV under this one's, so the barrier from there is that much higher.", "HSE06": 0.96, "HISS": 1.05, "r²SCAN": 0.76}, {"member": "at a depth of 6.3 Å (O122, which was bonded to two Ga and one In)", "note": "In HSE06 an atom over 5 Å away moves by over 0.4 Å between the ends, so the energies may include a change in the stack itself. In r²SCAN another route's end, with the products placed otherwise, lies 0.07 eV under this one's, so the barrier from there is that much higher. The two paths differ in whether Ga17–O245, In27–O207, In27–O240 and Zn49–O99 change, so some of the functionals' spread may come from that.", "HSE06": 1.31, "HISS": 1.37, "r²SCAN": 1.2}], "agreement": {"margin": 0.05, "all methods": {"on_each_member's_sign": {"agree": 4, "disagree": 0}, "on_each_pair's_order": {"agree": 5, "disagree": 0, "too_close_to_tell": 1}}, "HISS against HSE06": {"on_each_member's_sign": {"agree": 4, "disagree": 0}, "on_each_pair's_order": {"agree": 6, "disagree": 0}, "mean_difference": 0.0425, "mean_absolute_difference_as_percent_of_the_mean_size": 6.4, "mean_absolute_difference_in_changes_between_members_as_percent_of_their_mean_size": 14.4}, "r²SCAN against HSE06": {"on_each_member's_sign": {"agree": 4, "disagree": 0}, "on_each_pair's_order": {"agree": 5, "disagree": 0, "too_close_to_tell": 1}, "mean_difference": -0.1, "mean_absolute_difference_as_percent_of_the_mean_size": 12.9, "mean_absolute_difference_in_changes_between_members_as_percent_of_their_mean_size": 28.8}}}, {"quantity": "the reaction energy, in eV", "methods_and_checks": ["Plane-wave PAW DFT, with waves that fade out about a cutoff of 510 eV and end at 561, the one k-point (¼, ¼, ¼) and 0.01 eV of Gaussian smearing. A learned potential proposed each route, and r²SCAN and HSE06 each relaxed its ends and its elastic band, unless a member's note says otherwise. The other hybrids are single points on HSE06's path, and the other functionals on r²SCAN's. Each member has its own lowest route, so the partner atoms can differ, as well as what the series changes. A route has a start and an end. Each is this route's own local minimum, with the reactants or the products side by side, and their lowest form can lie well under it. Against 10 measured activation energies of H₂'s reaction with dangling bonds and of the H's loss, with zero-point terms, HSE06 was 0.35 eV off on average (16% of their size). That missed our marks, but beat predicting no change between like cases. The others' mean misses were: HISS 0.36 eV (17%), r²SCAN 0.39 eV (18%). At the Si and Ge of a channel, its barriers counted from H₂ in the gas were on average 0.33 eV too low (21%), and its energies to free an H atom 0.48 eV too high (18%). Some of the measured barriers count from H₂ dissolved in the oxide, which could move that first error by 0.1 eV (6%) either way. Those are all in Si, SiGe, SiC or SiO₂, and no other material's, passivant's or step's energy was checked."], "members": [{"member": "at a depth of 0.5 Å (O238, which was bonded to two Hf, one In and one Zn)", "note": "In r²SCAN an atom over 5 Å away moves by over 0.4 Å between the ends, so the energies may include a change in the stack itself. In r²SCAN another route's end, with the products placed otherwise, lies 0.31 eV under this one's, so the barrier from there is that much higher. The two paths differ in whether In5–O195, In35–H261, In36–O222 and In5–O260 change, so some of the functionals' spread may come from that.", "HSE06": 0.94, "HISS": 1.16, "r²SCAN": 1.06}, {"member": "at a depth of 2.0 Å (O133, which was bonded to two Ga, one In and one Zn)", "note": "In HSE06 and r²SCAN an atom over 5 Å away moves by over 0.4 Å between the ends, so the energies may include a change in the stack itself. In r²SCAN the program warned that an end may lie above its minimum, which would make the barrier from it too low. The two paths differ in whether Zn43–O245 changes, so some of the functionals' spread may come from that.", "HSE06": 0.28, "HISS": 0.51, "r²SCAN": 0.16}, {"member": "at a depth of 2.8 Å (O102, which was bonded to three In and one Zn)", "note": "In r²SCAN another route's start, with the reactants placed otherwise, lies 0.10 eV under this one's, so the barrier from there is that much higher. In r²SCAN another route's end, with the products placed otherwise, lies 0.51 eV under this one's, so the barrier from there is that much higher.", "HSE06": 0.19, "HISS": 0.39, "r²SCAN": 0.31}, {"member": "at a depth of 6.3 Å (O122, which was bonded to two Ga and one In)", "note": "In HSE06 an atom over 5 Å away moves by over 0.4 Å between the ends, so the energies may include a change in the stack itself. In r²SCAN another route's end, with the products placed otherwise, lies 0.07 eV under this one's, so the barrier from there is that much higher. The two paths differ in whether Ga17–O245, In27–O207, In27–O240 and Zn49–O99 change, so some of the functionals' spread may come from that.", "HSE06": 0.1, "HISS": 0.37, "r²SCAN": 0.11}], "agreement": {"margin": 0.05, "all methods": {"on_each_member's_sign": {"agree": 4, "disagree": 0}, "on_each_pair's_order": {"agree": 3, "disagree": 1, "too_close_to_tell": 2}}, "HISS against HSE06": {"on_each_member's_sign": {"agree": 4, "disagree": 0}, "on_each_pair's_order": {"agree": 5, "disagree": 0, "too_close_to_tell": 1}, "mean_difference": 0.23, "mean_absolute_difference_as_percent_of_the_mean_size": 60.9, "mean_absolute_difference_in_changes_between_members_as_percent_of_their_mean_size": 8.4}, "r²SCAN against HSE06": {"on_each_member's_sign": {"agree": 4, "disagree": 0}, "on_each_pair's_order": {"agree": 4, "disagree": 1, "too_close_to_tell": 1}, "mean_difference": 0.0325, "mean_absolute_difference_as_percent_of_the_mean_size": 24.5, "mean_absolute_difference_in_changes_between_members_as_percent_of_their_mean_size": 31.8}}}]}